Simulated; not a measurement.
{"formula": "C5H5AgClN5O4", "space_group": "P-1", "property": "band gap", "method": {"name": "HSE06, without phonons or spin–orbit coupling, but for the values that name the coupling", "program": "dft", "known_error": "In our tests on crystals of molecules or rare-gas atoms, HSE06's gap was 2 to 4.6 eV narrower than our G₀W₀'s and 3.8 narrower than one measured band gap, though 0.3 above one edge of absorption."}, "notes": ["Coordinates of k are in the reciprocal axes of the conventional cell."], "values": {"band_gap_eV": 4.3, "gap_type": "direct", "valence_top_at": "zone-boundary point k = (0, 0.5, 0)", "conduction_bottom_at": "zone-boundary point k = (0, 0.5, 0)", "least_direct_gap_eV": 4.3, "band_gap_with_spin_orbit_eV": 4.28}, "structure": {"cell": {"a": 5.799, "b": 8.164, "c": 10.181, "alpha": 109.66, "beta": 92.54, "gamma": 102.9}, "sites": [["Ag", "2i", 0.0062, 0.431, 0.1135], ["C", "2i", 0.3142, 0.3212, 0.8751], ["C", "2i", 0.3217, 0.3889, 0.6765], ["C", "2i", 0.4019, 0.2133, 0.0287], ["C", "2i", 0.4277, 0.796, 0.2906], ["C", "2i", 0.4866, 0.2919, 0.6285], ["O", "2i", 0.0127, 0.9226, 0.8064], ["O", "2i", 0.0424, 0.8719, 0.5662], ["O", "2i", 0.0996, 0.3747, 0.3592], ["O", "2i", 0.3081, 0.7844, 0.6968], ["N", "2i", 0.2321, 0.4059, 0.7991], ["N", "2i", 0.2624, 0.3135, 1.0001], ["N", "2i", 0.2718, 0.894, 0.3218], ["N", "2i", 0.4597, 0.8418, 0.0673], ["N", "2i", 0.4805, 0.2257, 0.8338], ["H", "2i", 0.1938, 0.9054, 0.4105], ["H", "2i", 0.2186, 0.9507, 0.2551], ["H", "2i", 0.2552, 0.457, 0.6142], ["H", "2i", 0.4024, 0.1808, 0.1229], ["H", "2i", 0.4507, 0.718, 0.4717], ["Cl", "2i", 0.0669, 0.8006, 0.6775]], "relaxed_in": "r²SCAN+rVV10", "starting_structure": "a measured one from the Crystallography Open Database"}, "ground_state": {"method": "r²SCAN+rVV10", "program": "dft", "energy_above_hull_meV_per_atom": 570, "band_gap_eV": 3.33, "magnetic_order": "none"}, "notes_on_the_results": {"notes": ["The gap with spin–orbit coupling is HSE06's, less the 0.02 eV that the coupling takes from the gap in r²SCAN on this structure."]}, "run_times": {"this_property": ["HSE06 single point with band energies (42 atoms, 18 k-points, bands at 6 k-points): 26 s on 16 vCPUs (AMD EPYC).", "r²SCAN single point, 2 runs (42 atoms): 8 s (24 k-points) and 21 s (96 k-points) on 16 vCPUs (AMD EPYC).", "r²SCAN single point with band energies, 2 runs (42 atoms, 24 k-points): 19 s (bands at 46 k-points) and 21 s (bands at 116 k-points) on 16 vCPUs (AMD EPYC).", "r²SCAN+SOC single point with band energies (42 atoms, 24 k-points, with a search for the band edges over many further k-points): 20 s on 16 vCPUs (AMD EPYC).", "Together these used 31 vCPU-minutes.", "Of these, the runs added for a study of the band edges with spin–orbit coupling (methods run: r²SCAN, r²SCAN+SOC) used 24 vCPU-minutes.", "A calculation may also rest on runs that weren't added for it."]}}